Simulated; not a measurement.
{"formula": "Gd5AgS8", "space_group": "I-4", "property": "Mössbauer parameters", "of": {"nucleus": "155Gd"}, "method": {"name": "r²SCAN", "program": "dft", "known_error": "In our tests its isomer shifts missed 17 measured ones by 0.02 mm/s on average, of a range of 0.7."}, "notes": ["The parameters are for atoms at rest. Velocities are for the γ ray of 86.5 keV. The coupling is eQVzz, for the ground level's tabulated quadrupole moment Q of +1270 mb (Stone, IAEA, INDC(NDS)-0833, 2021). A site's number counts its element's sites in the structure's order.", "The isomer shift is against a source in SmPd₃, from the density at the nucleus by a straight line that is fitted to the measured shifts of 17 sites. Thirteen of those sites are in closely related silicides, and none is in an oxide. In our tests on three metals, Vzz was 0.4 to 1.6 times the measured one.", "Spin–orbit coupling is left out, which can move the gradients at and beside Gd. In our tests it moved some heavy elements' by next to nothing, and Bi's in Bi₂Se₃ by over half.", "The gradients are those of the magnetic state, whose order, uneven filling of the orbitals or slight distortion can give a site a gradient or an asymmetry that the structure's symmetry forbids.", "The remaining notes are on the crystal's structure and ground state.", "The gap in r²SCAN is typically 20 to 30% too narrow, by our tests.", "r²SCAN can choose the wrong magnetic order, or give one to a crystal that really has none."], "caution": "The crystal's structure or ground state is in some doubt; see the notes after the results.", "values": {"sites": {"Gd1": {"isomer_shift_mm_per_s": 0.58, "quadrupole_coupling_mm_per_s": 4.28, "Vzz_1e21_V_per_m2": 9.72, "asymmetry": 0.01, "Vzz_axis": "along c"}, "Gd2": {"isomer_shift_mm_per_s": 0.58, "quadrupole_coupling_mm_per_s": 5.85, "Vzz_1e21_V_per_m2": 13.3, "asymmetry": 0.34, "Vzz_axis": "at right angles to c"}}, "mean_isomer_shift_mm_per_s": 0.58}, "structure": {"cell": {"a": 8.392, "c": 8.44}, "sites": [["Ag", "2a", 0, 0, 0], ["Gd", "2c", 0, 0.5, 0.25], ["Gd", "8g", 0.1345, 0.2521, 0.632], ["S", "8g", 0.0679, 0.3197, 0.949], ["S", "8g", 0.0739, 0.1862, 0.3184]], "relaxed_in": "r²SCAN", "starting_structure": "a calculated one from the Materials Project"}, "ground_state": {"method": "r²SCAN", "program": "dft", "energy_above_hull_meV_per_atom": 27, "magnetic_order": "ferrimagnetic", "kind_of_order_is_decided_in_this_method": false}, "notes_on_the_results": {"notes": ["No hyperfine field is given, since in our tests at Eu and Gd its contact part was 3 to 8 times the whole measured field.", "The remaining notes are on the crystal's structure and ground state.", "The magnetic order is undecided, since most of the net moment is that of Gd spins, alone or in chains or layers, on which the other spins' couplings largely cancel, and no order was obtained that differs only in that these alternate."]}, "run_times": {"this_property": ["r²SCAN single point with electric field gradients (14 atoms, 6×6×6 k-mesh, spin-polarised): 92 s on 16 vCPUs (Intel Xeon)."]}}